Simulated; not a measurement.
{"formula": "Sr2SnO4", "space_group": "Cmce", "property": "relaxed structure and formation energy", "method": {"name": "r²SCAN", "program": "dft", "known_error": "On oxides and halides in our tests, it missed measured formation enthalpies by 0.07 eV per atom and volumes by 1% on average. Its competing phases and elements may have used one too. Put on one zero, their energies agreed within 0.13 meV per atom in nine of ten, but about one magnetic run in fifty ended in another state."}, "notes": ["A learned potential took the relaxation's first steps, and DFT finished it. No distortion of lower symmetry was looked for, except any that an order of spins or orbitals brings, so the crystal may be unstable against one.", "The values with spin–orbit coupling rest on a further run, with no atom moved. All the others leave it out.", "The hull is built from a list of measured and predicted phases of these elements, in the same method. Most of those were relaxed by a learned potential and then loosely by DFT, which in a few left the potential's cell as it was.", "A label such as O1 counts that element's sites, in the structure's order.", "The formation energy is relative to fcc Sr (ferromagnetic in r²SCAN, unlike the real metal; the moments lower that metal by about 8 meV per Sr atom), grey Sn and O₂ molecules.", "The gap in r²SCAN is typically 20 to 30% too narrow, by our tests."], "structure": {"cell": {"a": 5.719, "b": 12.534, "c": 5.806}, "sites": [["Sr", "8f", 0, 0.1469, 0.4873], ["Sn", "4a", 0, 0, 0], ["O", "8e", 0.25, 0.4834, 0.25], ["O", "8f", 0, 0.1628, 0.0466]], "relaxed_in": "r²SCAN", "before_relaxation": {"source": "a calculated one from the Materials Project", "space_group": "Cmce", "cell": {"a": 5.724, "b": 12.567, "c": 5.814}, "sites": [["Sr", "8f", 0, 0.1469, 0.4878], ["Sn", "4a", 0, 0, 0], ["O", "8e", 0.25, 0.4831, 0.25], ["O", "8f", 0, 0.1627, 0.0471]]}}, "values": {"formation_energy_eV_per_atom": -2.641, "energy_above_hull_meV_per_atom": 0, "cohesive_energy_eV_per_atom": 5.24, "band_gap_eV": 3.67, "gap_is_direct": false, "least_direct_gap_eV": 3.76, "density_g_per_cm3": 5.71, "volume_Å3_per_atom": 14.86, "magnetic_order": "none", "formation_energy_with_spin_orbit_eV_per_atom": -2.638, "band_gap_with_spin_orbit_eV": 3.67, "least_direct_gap_with_spin_orbit_eV": 3.76, "dimensions_of_bonding": 3, "is_polar": false, "nearest_neighbours_Å": {"Sn–O": 2.05, "Sr–O": 2.41}, "neighbours": {"Sr": "9 O (8 at 2.41 to 2.87 and 1 at 3.25 Å)", "Sn": "6 O (4 at 2.05 and 2 at 2.06 Å) [SnO₆ octahedron]", "O1": "2 Sn at 2.05 Å (168° apart) and 4 Sr (2 at 2.65 and 2 at 2.85 Å)", "O2": "1 Sn at 2.06 Å and 5 Sr (4 at 2.41 to 2.87 and 1 at 3.25 Å)"}, "shortest_distances_of_other_pairs_Å": {"Sr–Sn": 3.38, "Sr–Sr": 3.68}, "lowest_mixture_of_other_formulas": [{"formula": "Sr3Sn2O7", "space_group": "Cmcm", "share_of_atoms": 0.857, "formation_energy_eV_per_atom": -2.574, "structure_is_from": "the Materials Project"}, {"formula": "SrO", "space_group": "Fm-3m", "share_of_atoms": 0.143, "formation_energy_eV_per_atom": -2.976, "structure_is_from": "the Materials Project"}], "energy_above_that_mixture_meV_per_atom": -10}, "measured": ["The measured optical gap is about 4.6 eV, at an unstated temperature, by optical absorption, taken here to be of the form with space group Cmce (quoted by Prijamboedi et al., 2015)."], "notes_on_the_results": {"notes": ["Through its 9 O, Sr shares faces with 5 Sr and 4 Sn, edges with 4 Sr, and corners with 8 Sr and 1 Sn. Through its 6 O, Sn shares faces with 8 Sr, and corners with 2 Sr and 4 Sn (Sn–O–Sn 168°).", "Another structure of this formula, one from the Materials Project in space group P4_2/ncm, lies 1 meV per atom below the crystal, which counts as a tie, and has nearly the same volume.", "The relaxed crystal is itself among the listed phases, one from the Materials Project, and the Materials Project or the COD lists a sample in its space group.", "No moments survive from a start with parallel spins.", "The band gap is indirect, from a point near k = (0, 1, 0.27) to Γ. The least direct gap lies at Γ. Here k is in the reciprocal axes of the conventional cell."]}, "run_times": {"relaxation_and_ground_state": ["r²SCAN single point, 3 runs (14 atoms): from 3 s (36 k-points) to 8 s (200 k-points) on 4 vCPUs (AMD EPYC), summing to 17 s.", "r²SCAN relaxation (14 atoms, 48 k-points, 5 steps): 7 s on 4 vCPUs (AMD EPYC).", "r²SCAN single point with band energies (14 atoms, 48 k-points, bands at 76 k-points): 8 s on 16 vCPUs (AMD EPYC).", "r²SCAN single point with band energies, 2 runs (14 atoms, 48 k-points): 4 s (bands at 7 k-points) and 5 s (bands at 11 k-points) on 4 vCPUs (AMD EPYC).", "r²SCAN+SOC single point with band energies (14 atoms, 36 k-points, bands at 11 k-points): 11 s on 16 vCPUs (AMD EPYC).", "Together these used 7.3 vCPU-minutes."]}}